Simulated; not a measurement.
{"formula": "BaVF4", "space_group": "Cmcm", "property": "relaxed structure and formation energy", "method": {"name": "r²SCAN+U (U = 1 eV on V)", "program": "dft", "known_error": "On oxides and halides with a U in our tests, it missed measured formation enthalpies by 0.03 eV per atom and volumes by 1% on average. Its competing phases and elements may have used any of our builds. Put on one zero, their energies agreed within 0.13 meV per atom in nine of ten, but about one magnetic run in fifty ended in another state."}, "notes": ["A learned potential took the relaxation's first steps, and DFT finished it. No distortion of lower symmetry was looked for, except any that an order of spins or orbitals brings, so the crystal may be unstable against one.", "The hull is built from a list of measured and predicted phases of these elements, in the same method. Most of those were relaxed by a learned potential and then loosely by DFT, which in a few left the potential's cell as it was.", "The energies of the metals with a U, and of O₂, F₂ and Cl₂, each have a shift that is fitted to measured formation enthalpies.", "In our tests on fluorides of Cr and Co, the method favoured the metal's higher valence by about 0.2 eV per metal atom, which bears on the energy above the hull.", "A label such as F1 counts that element's sites, in the structure's order.", "The formation energy is relative to bcc Ba, V's fitted energy and F₂'s fitted energy.", "Its gap is called direct or indirect in the zone of the magnetic cell, which is twice as large as the crystal's primitive cell and folds its bands.", "In our tests on five chlorides and bromides, the gap in r²SCAN with a U was up to 1.5 eV too narrow. We have tested no fluoride, whose gap may be several eV too narrow.", "r²SCAN+U can choose the wrong magnetic order, or give one to a crystal that really has none."], "structure": {"cell": {"a": 4.235, "b": 14.64, "c": 5.887}, "sites": [["Ba", "4c", 0, 0.3518, 0.25], ["V", "4c", 0, 0.0956, 0.25], ["F", "4a", 0, 0, 0], ["F", "4c", 0, 0.5924, 0.25], ["F", "8f", 0, 0.1912, 0.5033]], "relaxed_in": "r²SCAN+U (U = 1 eV on V)", "before_relaxation": {"source": "a calculated one from the Alexandria database", "space_group": "Cmcm", "cell": {"a": 4.317, "b": 15.37, "c": 5.955}, "sites": [["Ba", "4c", 0, 0.3439, 0.25], ["V", "4c", 0, 0.0935, 0.25], ["F", "4a", 0, 0, 0], ["F", "4c", 0, 0.5968, 0.25], ["F", "8f", 0, 0.1897, 0.5002]]}}, "values": {"formation_energy_eV_per_atom": -3.586, "energy_above_hull_meV_per_atom": 21, "band_gap_eV": 2.68, "gap_is_direct": false, "least_direct_gap_eV": 2.74, "density_g_per_cm3": 4.81, "volume_Å3_per_atom": 15.21, "magnetic_order": "antiferromagnetic", "kind_of_order_is_decided_in_this_method": true, "net_moment_μB_per_formula_unit": 0.0, "dimensions_of_bonding": 3, "is_polar": false, "nearest_neighbours_Å": {"V–F": 2.03, "Ba–F": 2.64}, "neighbours": {"Ba": "13 F at 2.64 to 3.52 Å", "V": "6 F (2 at 2.03, 2 at 2.05 and 2 at 2.12 Å) [VF₆ octahedron, angles 87 to 94°]", "F1": "2 V at 2.03 Å (180° apart) and 4 Ba at 3.37 Å", "F2": "2 V at 2.12 Å (178° apart) and 3 Ba (2 at 3.05 and 1 at 3.52 Å)", "F3": "1 V at 2.05 Å and 3 Ba (2 at 2.64 and 1 at 2.78 Å)"}, "shortest_distances_of_other_pairs_Å": {"Ba–V": 3.71}, "lowest_mixture_of_other_formulas": [{"formula": "Ba2V3F10", "space_group": "C2/m", "share_of_atoms": 0.833, "formation_energy_eV_per_atom": -3.486, "structure_is_from": "Alexandria"}, {"formula": "BaF2", "space_group": "Fm-3m", "share_of_atoms": 0.167, "formation_energy_eV_per_atom": -4.197, "structure_is_from": "the Materials Project"}], "energy_above_that_mixture_meV_per_atom": 19}, "notes_on_the_results": {"notes": ["Through its 13 F, Ba shares faces with 4 Ba and 6 V, edges with 4 Ba and 1 V, and corners with 6 Ba. Through its 6 F, V shares faces with 6 Ba, an edge with 1 Ba, and corners with 4 V (V–F–V 178 to 180°).", "The crystal lies 21 meV per atom above another structure of this formula, one built by analogy in space group Cmc2_1. That structure has a formation energy of −3.607 eV per atom and 15.5 Å³ per atom, and is listed with 12 atoms in its primitive cell. On its own mesh of k-points, that structure's gap is 2.6 eV in r²SCAN+U (a full calculation may find another magnetic order, and a gap that differs by about 1 eV).", "Occupations of the d shells' natural orbitals, out of 1 for each spin, with U = 1 eV on V: V, majority 1.00, 0.99 × 2, 0.12, 0.11 and minority 0.11, 0.09, 0.04 × 3."]}, "run_times": {"relaxation_and_ground_state": ["The learned potential PET-OMat, first guess at the structure, which DFT may not use (12 atoms): 11 s on 4 vCPUs (AMD EPYC).", "r²SCAN+U single point, 10 runs: from 9 s (12 atoms, 48 k-points, spin-polarised, light settings) to 18 s (12 atoms, 200 k-points, spin-polarised) on 4 vCPUs (AMD EPYC), summing to 2.5 min.", "r²SCAN+U single point, 3 runs (spin-polarised): from 8 s (12 atoms, 240 k-points) to 27 s (24 atoms, 120 k-points) on 16 vCPUs (AMD EPYC), summing to 45 s.", "r²SCAN+U relaxation, 2 runs (spin-polarised): 9 s (12 atoms, 48 k-points, 7 steps) and 10 s (24 atoms, 24 k-points, 5 steps) on 16 vCPUs (AMD EPYC).", "r²SCAN+U single point with band energies, 2 runs (24 atoms, 120 k-points, spin-polarised): 21 s (bands at 20 k-points) and 38 s (bands at 84 k-points) on 16 vCPUs (AMD EPYC).", "Together these used 43 vCPU-minutes."]}}